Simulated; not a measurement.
{"formula": "La3CoIn3Ge2", "space_group": "P-62m", "property": "magnetic ground state among collinear orders", "method": {"name": "r²SCAN", "program": "dft", "known_error": "On metals of V to Ni other than oxides and halides in our tests, it told rightly whether a magnet has a net moment or is an antiferromagnet in 82 of 96, made strong magnets' net moments 14% too large on average, and gave moments to 13 of 22 that have no magnetic order. Its competing phases and elements may have used any of our builds. Put on one zero, their energies agreed within 0.13 meV per atom in nine of ten, but about one magnetic run in fifty ended in another state."}, "notes": ["The moments are spins alone, and a site's is that within a sphere whose radius is about 0.4 of its atom's shortest bond.", "r²SCAN puts the magnetic metals Cr, Fe and Co too low in energy beside many of their compounds, so one that has been made can seem unstable, most of all where that element is among its competing phases.", "Plain r²SCAN's moments in the antiferromagnetic metals that we tested were about right where the measured ones are large, but 1 to 2 μB too high where those are about 2 μB or less. Plain r²SCAN also gives moments, small or large, to many metals that have no magnetic order."], "caution": "Some of these results are doubtful; see the notes after them.", "structure": {"cell": {"a": 7.553, "c": 4.447}, "sites": [["La", "3f", 0.3998, 0, 0], ["Co", "1a", 0, 0, 0], ["In", "3g", 0.7654, 0, 0.5], ["Ge", "2d", "1/3", "2/3", 0.5]], "relaxed_in": "r²SCAN", "starting_structure": "a calculated one from the Alexandria database"}, "values": {"magnetic_order": "antiferromagnetic", "kind_of_order_is_decided_in_this_method": true, "net_moment_μB_per_formula_unit": 0.0, "site_moments_μB": {"La": [0.04, -0.04], "Co": [1.43, -1.43]}, "list_of_orders": [{"order": "the ground state's order (spins opposed in all of the Co–Co pairs at 4.46 Å and none at 7.54 Å)", "energy_meV_per_magnetic_atom": -63}, {"order": "spins opposed in all of the Co–Co pairs at 4.46 Å and 2/3 at 7.54 Å", "energy_meV_per_magnetic_atom": -40}, {"order": "parallel spins (1.1 μB on Co)", "energy_meV_per_magnetic_atom": 0}, {"order": "spins opposed in none of the Co–Co pairs at 4.46 Å and 2/3 at 7.54 Å (1.1 μB on Co)", "energy_meV_per_magnetic_atom": 24}]}, "ground_state": {"method": "r²SCAN", "program": "dft", "energy_above_hull_meV_per_atom": 27}, "notes_on_the_results": {"notes": ["By their coarse meshes of k-points, the list's energies can be several meV off.", "Spins are opposed in all of the Co–Co pairs at 4.45 Å. The spins form alternating (001) layers, 4.4 Å apart.", "This is the lowest state found from five collinear starts. The list's distances and energies, per Co, are from rougher runs with fewer k-points, on the structure relaxed from parallel spins. With the two compared states relaxed and with the full k-points, this state lies 69 meV per Co below parallel spins. The list leaves out the state without moments, which lies at +66."]}}